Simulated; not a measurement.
{"formula": "Mn2AuSe4", "space_group": "C2/m", "property": "magnetocrystalline anisotropy and orbital moments", "method": {"name": "r²SCAN with spin–orbit coupling, in the projected form, by second variation, summed by tetrahedra", "program": "dft", "known_error": "On 20 ferromagnetic metals in our tests, given their measured structures and orders, it had the measured easy direction for 16 and the anisotropy constant within a factor of two for 10, but another order can reverse its sign. r²SCAN has no unique form for spins that can tilt. On 60 random magnets with small cells, in the DFT code but with smearing, older PAW data and coarser k-meshes, the spin–orbit part in its multicollinear form, which we trust less, differed from the projected form's by a median of 21%, and had the other sign for 6. In the projected form, second variation came within 10% of self-consistent runs for 56 of the 58 of those that had both."}, "notes": ["These values belong to the calculated collinear order, which may well not be the real one, and another order would have others.", "The anisotropy field is 2K/M, the magnetic hardness is √(K/μ₀M²), and the bound on the energy product is for a coercivity as large as that field.", "With so heavy an element, second variation can be a third off a self-consistent result.", "The anisotropy is for 0 K, and includes the dipolar energy. We haven't tested the orbital moments against measurements.", "An element's sites are numbered as they come in the structure.", "The remaining notes are on the crystal's structure and ground state.", "Without a U, r²SCAN can turn an insulating sulfide or selenide with moments into a metal, as r²SCAN did GaV₄S₈ in our tests, though most such metals had no gap in HSE06 either.", "r²SCAN can give a metal moments that are too large, or that the real one lacks, and can choose the wrong order."], "values": {"anisotropy_constant_MJ_per_m3": 0.9, "anisotropy_energy_meV_per_magnetic_atom": 0.48, "easy_axis": "[4 0 −1]", "hard_axis": "[0.16 0 1]", "direction_is_clear_of_the_k_point_error": true, "anisotropy_field_T": 4.7, "magnetic_hardness_parameter": 2.22, "bound_on_the_energy_product_kJ_per_m3": 46, "spin_magnetisation_T": 0.48, "orbital_moments_μB": {"spins along [4 0 −1]": {"Mn": 0.033, "Au": 0.016, "Se1": 0.021, "Se2": 0.019}, "spins along b": {"Mn": 0.021, "Au": 0.024, "Se1": 0.001, "Se2": 0.025}}}, "structure": {"cell": {"a": 15.187, "b": 3.616, "c": 6.444, "beta": 106.14}, "sites": [["Mn", "4i", 0.2478, 0, 0.7263], ["Au", "2a", 0, 0, 0], ["Se", "4i", 0.1613, 0, 0.03], ["Se", "4i", 0.351, 0, 0.4824]], "relaxed_in": "r²SCAN", "starting_structure": "a calculated one from the Alexandria database"}, "ground_state": {"method": "r²SCAN", "program": "dft", "energy_above_hull_meV_per_atom": 59, "magnetic_order": "ferromagnetic"}, "notes_on_the_results": {"notes": ["Spin–orbit coupling is added to the collinear state by second variation. In r²SCAN the spin moments within atomic spheres are Mn 3.61, Au −0.03, Se1 −0.09, Se2 −0.15 μB.", "The easiest direction is [4 0 −1]. Spins along b cost 0.48 meV per magnetic atom more, and along [0.16 0 1], the hardest, 0.53. The barrier between the first two is K = 0.90 MJ/m³, to within about 0.05 from the k-points and how they are summed.", "In meV per magnetic atom, the energy along b less that along [4 0 −1] is made of +0.56 from spin–orbit coupling in second variation with smearing, −0.02 from removing the smearing and −0.06 from the dipolar fields between the atoms (without a sample's shape). Half the change in each element's spin–orbit energy is Mn +0.04, Au +0.07, Se +0.43. That splits what two elements cause together equally between them, and would add up to the first part if second order were exact.", "Orbital moments are means over a site's atoms, projected on orthogonalised (Löwdin) atomic orbitals, in second variation, and positive where parallel to the atom's spin.", "The dipolar part is summed over the spin density of the run without spin–orbit coupling. It leaves out each atom's field on itself, taking an atom to be all the points that lie nearest to it.", "In its projected form, r²SCAN sees the spin density only along the direction that is being tested, so a tilt of the spins away from that direction has no exchange field.", "The finest k-mesh has 1,920 points. The directions' energies are summed on it by tetrahedra, which have no smearing but converge more slowly with the k-mesh. The density, the spin and orbital moments and the elements' shares have a Gaussian smearing of 0.1 eV. The PAW data and the cutoff, of 528 eV, are the defaults of the DFT code."]}, "run_times": {"this_property": ["r²SCAN single point (7 atoms, 240 k-points, spin-polarised): 38 s on 4 vCPUs (Intel Xeon).", "NumPy and SciPy, dipolar sum over the spin density: 5 s on 4 vCPUs (Intel Xeon).", "r²SCAN single point with force-theorem magnetic anisotropy, continued from the converged state (7 atoms, 240 k-points, 1,920-point k-mesh for the non-self-consistent bands, spin-polarised): 5.5 min on 4 vCPUs (Intel Xeon).", "Together these used 25 vCPU-minutes."]}}